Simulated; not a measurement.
{"material": "amorphous SiO₂/largely crystalline HfO₂ with an oxide layer of 75% Sr and 25% Eu", "family": "dipole layers between amorphous silica and largely crystalline hafnia", "design": {"dopant": "Eu", "codopant": "Sr", "share": 75}, "added_cations_1e14_per_cm2": {"Eu": 1.81, "Sr": 5.44}, "method": "Learned potentials made this structure. NEP89 quenched the two films, and PET-MAD relaxed them, and then, with every mass set to 25 u, melted the middle of the stack at 5000 K, held it at 3200 K for 4.5 ps, cooled it to 1400 K in 9 ps and then to 100 K, and relaxed it. r²SCAN in VASP at 420 eV (PAW, Γ point, dipole correction) then relaxed it for up to 12 steps, towards 0.12 eV/Å. Atoms tagged 0 stayed where the potentials put them, and those tagged 2 moved as one body. A threshold shift is the vacuum step of a blank, which is the same stack with a layer of HfO₂, less this stack's. The learned potential is poor for open 4f shells, so it melted Y in place of Eu, and only the DFT relaxation tells the two apart. There Eu is trivalent, with its 4f electrons held in the core, so their levels are left out of the gap. Our DFT code has no PAW file of Eu, Gd or Yb with 4f in the core, so VASP calculated these cells. The undoped ones are our DFT code's.", "check_against_measurements": "This method missed its check: for six elements, differences between mean shifts were 0.32 V off, where 0.25 was allowed and predicting no change gives 0.44. That supports a large change's direction, and not its size. The other quantities are unchecked. No measured shift was compared for Eu. Measured with Sr alone, in other stacks: the most negative of five caps of unknown dose (Kirsch et al., Applied Physics Letters, 2008), whose shifts were 0.25 to 0.6 V in size (Sivasubramani et al., VLSI Symposium 2007).", "limits": "There is no silicon channel, gate metal or fixed charge, and the layer was put at the interface by hand. The potentials have no explicit long-range electrostatics. PET-MAD's energies favour large dipoles more than r²SCAN's do, so it probably exaggerates differences between layers. The slab's free faces can set its gap. The melt's height is fixed by an assumed volume for each oxide, which the added thickness mostly repeats.", "note": "This is one small glass. Its step scatters from glass to glass by 0.6 to 1.2 V, depending on the layer, so only the mean of many is a prediction. A state's shares are of its weight inside VASP's PAW spheres, and another division would give other shares.", "zero_of_the_shifts": "The blank only adds HfO₂ to HfO₂, which should shift nothing, yet its vacuum step lies 0.26 ± 0.05 V from that of the stack with no layer, for an unknown cause. So the zero of these shifts is unsure by about that much, and those from the blank were mostly more negative than the measured ones.", "threshold_shift_of_all_cells_V": {"mean": -1.008, "standard_error": 0.083, "cells": 128, "mean_from_the_stack_with_no_layer": -0.743}, "r2SCAN": {"vacuum_step_hafnia_less_silica_eV": -0.656, "slab_gap_eV": 3.71, "highest_filled_state_shares": {"O": 0.92, "Si": 0.0, "Hf": 0.06, "Sr": 0.01, "Eu": 0.01}, "lowest_empty_state_shares": {"O": 0.56, "Si": 0.37, "Hf": 0.01, "Sr": 0.05, "Eu": 0.01}, "threshold_shift_V": -1.134, "largest_force_left_eV_per_angstrom": 0.115, "dopants": {"Eu": {"effective_coordination_number": 5.93, "oxygen_bond_angstrom": 2.368, "share_of_its_oxygens_on_Si": 0.31, "share_of_its_oxygens_on_Hf": 0.69}, "Sr": {"effective_coordination_number": 6.06, "oxygen_bond_angstrom": 2.602, "share_of_its_oxygens_on_Si": 0.52, "share_of_its_oxygens_on_Hf": 0.55}}, "Si_O_Si_bridges": 42, "oxygens_on_one_Si": 11, "O_O_bonds": 0}, "structure_from_the_learned_potentials": {"cell_angstrom": [10.5, 10.5, 29.0], "elements": "O O Si O Si O Si O O O O Si O Si O O Si O O O O O O Si O O O O Si O O O Si Si Si O O Si O O Si O Si O O Si Si O O Si O Si Si O Si Si O O O O O O O O O O O Si O O Si Si Hf O O Hf O Hf Hf O O O O O O Hf O Hf O O O O O Hf Hf O Hf Hf O O Hf Hf O O Hf Hf Hf O O Hf O Hf O O O O O O Hf Hf O O O Hf O Hf O O O O O O O O O O O O Hf O O O Hf Hf O Sr O O O Sr O O O Sr O Sr O Sr Eu Eu Sr", "tags": "11100011000100101010111111001111011110100100110001010000101110011011010122222211221222221121222212211121121121211122221212121121112111112112112111111111111111111", "positions_angstrom": [[7.59, 2.675, 10.271], [5.122, 6.35, 12.025], [1.741, 8.261, 10.933], [10.055, 2.446, 8.897], [4.059, 4.326, 5.947], [10.076, 6.903, 7.738], [3.535, 5.92, 11.653], [8.073, 2.05, 13.523], [9.13, 8.247, 5.86], [6.52, 6.773, 7.702], [8.006, 0.011, 5.792], [4.487, 9.388, 10.45], [5.602, 4.932, 5.881], [1.937, 6.441, 5.639], [3.113, 8.664, 10.05], [5.473, 0.71, 6.529], [6.501, 5.441, 11.803], [7.048, 4.171, 7.934], [7.837, 6.166, 12.196], [9.766, 10.467, 7.645], [9.098, 0.045, 10.012], [5.618, 8.363, 9.843], [4.438, 0.431, 9.889], [3.408, 1.555, 9.382], [4.132, 3.046, 9.49], [10.312, 8.229, 11.341], [3.003, 5.303, 5.101], [2.064, 6.485, 7.264], [9.455, 1.234, 14.054], [6.223, 4.03, 12.605], [3.536, 5.496, 10.066], [2.377, 7.052, 11.898], [3.913, 1.186, 6.373], [8.915, 9.097, 10.801], [6.876, 3.749, 9.468], [4.723, 9.646, 12.052], [1.704, 9.721, 11.68], [9.46, 9.825, 6.155], [6.471, 5.129, 10.178], [7.665, 1.368, 7.986], [1.809, 9.397, 5.896], [8.192, 7.962, 9.671], [6.841, 5.403, 6.878], [6.835, 9.361, 7.905], [8.47, 7.337, 15.106], [0.799, 2.914, 9.902], [6.793, 7.977, 8.76], [0.389, 10.054, 5.371], [3.007, 0.001, 5.664], [4.475, 0.281, 13.27], [3.948, 2.685, 5.655], [3.201, 4.34, 8.989], [1.074, 7.456, 8.099], [0.328, 6.162, 5.334], [9.141, 1.09, 8.661], [9.542, 6.713, 6.212], [2.922, 0.924, 13.215], [3.537, 4.511, 7.427], [1.617, 4.016, 8.989], [5.472, 1.553, 13.001], [1.155, 7.293, 9.663], [3.166, 1.264, 7.819], [1.465, 8.93, 7.459], [0.325, 3.698, 11.207], [3.338, 4.729, 12.727], [2.218, 7.992, 5.134], [1.26, 9.582, 14.269], [6.557, 2.64, 13.519], [8.254, 5.712, 6.098], [1.943, 1.717, 10.104], [6.946, 0.243, 7.035], [1.513, 0.061, 13.035], [9.728, 8.821, 23.462], [2.724, 2.324, 21.893], [7.973, 4.728, 23.889], [7.977, 0.913, 22.374], [9.722, 2.326, 21.89], [4.475, 0.913, 22.377], [1.872, 5.943, 16.208], [9.538, 8.937, 17.719], [2.725, 7.571, 21.877], [0.976, 9.965, 23.894], [8.132, 8.984, 19.818], [7.979, 9.97, 23.894], [9.726, 5.044, 22.074], [6.227, 8.822, 23.466], [6.225, 10.298, 22.084], [0.978, 6.159, 22.357], [5.434, 3.642, 19.258], [6.103, 3.33, 14.926], [4.473, 9.969, 23.899], [1.006, 0.798, 20.293], [9.731, 7.572, 21.874], [2.727, 3.577, 23.475], [6.226, 3.58, 23.47], [7.974, 2.284, 23.846], [0.264, 4.91, 18.772], [9.724, 3.578, 23.472], [9.728, 10.298, 22.078], [6.058, 7.335, 18.379], [2.706, 10.368, 19.6], [6.435, 5.437, 19.061], [4.477, 2.282, 23.85], [1.095, 3.313, 19.729], [6.134, 8.472, 19.967], [0.976, 0.912, 22.372], [9.928, 2.073, 19.731], [0.9, 6.355, 20.224], [0.976, 7.523, 23.832], [9.966, 8.033, 19.632], [0.976, 4.722, 23.89], [8.118, 7.375, 16.981], [0.892, 6.701, 14.743], [1.361, 8.743, 19.511], [6.226, 5.045, 22.069], [7.979, 7.529, 23.828], [6.221, 2.324, 21.89], [2.728, 5.042, 22.076], [2.75, 7.109, 19.362], [7.977, 6.162, 22.355], [3.028, 4.521, 15.404], [4.478, 4.726, 23.89], [7.722, 6.236, 20.284], [2.726, 8.82, 23.464], [9.622, 6.598, 18.332], [7.995, 10.35, 18.122], [0.972, 2.279, 23.847], [4.427, 6.015, 20.2], [2.694, 7.455, 17.362], [8.026, 1.218, 20.249], [6.228, 7.575, 21.876], [6.063, 10.243, 19.06], [7.118, 9.137, 16.788], [4.047, 8.747, 19.723], [0.391, 4.753, 16.817], [10.154, 2.249, 15.1], [4.48, 7.528, 23.828], [4.823, 9.974, 14.583], [6.162, 1.769, 19.557], [2.726, 10.296, 22.081], [9.119, 3.753, 18.997], [4.236, 1.253, 20.22], [4.476, 6.161, 22.355], [4.69, 4.806, 14.399], [9.648, 1.122, 18.014], [4.583, 9.105, 16.807], [9.172, 10.28, 14.655], [2.435, 5.194, 18.529], [7.368, 5.431, 17.336], [0.683, 10.461, 16.523], [7.004, 1.679, 17.772], [2.794, 0.181, 17.743], [5.176, 6.516, 14.948], [1.287, 3.494, 13.56], [8.167, 9.155, 12.197], [9.625, 5.869, 10.524], [0.226, 1.114, 12.9], [8.425, 3.308, 16.586], [3.248, 3.75, 19.985], [9.973, 8.257, 13.842], [6.478, 8.247, 13.706]]}, "structure_after_r2SCAN": {"cell_angstrom": [10.5, 10.5, 29.0], "elements": "O O Si O Si O Si O O O O Si O Si O O Si O O O O O O Si O O O O Si O O O Si Si Si O O Si O O Si O Si O O Si Si O O Si O Si Si O Si Si O O O O O O O O O O O Si O O Si Si Hf O O Hf O Hf Hf O O O O O O Hf O Hf O O O O O Hf Hf O Hf Hf O O Hf Hf O O Hf Hf Hf O O Hf O Hf O O O O O O Hf Hf O O O Hf O Hf O O O O O O O O O O O O Hf O O O Hf Hf O Sr O O O Sr O O O Sr O Sr O Sr Eu Eu Sr", "tags": "11100011000100101010111111001111011110100100110001010000101110011011010122222211221222221121222212211121121121211122221212121121112111112112112111111111111111111", "positions_angstrom": [[7.529, 2.685, 10.282], [5.07, 6.422, 11.959], [1.706, 8.289, 10.907], [10.055, 2.446, 8.897], [4.059, 4.326, 5.947], [10.076, 6.903, 7.738], [3.492, 5.965, 11.643], [7.741, 2.015, 13.396], [9.13, 8.247, 5.86], [6.52, 6.773, 7.702], [8.006, 0.011, 5.792], [4.437, 9.401, 10.406], [5.602, 4.932, 5.881], [1.937, 6.441, 5.639], [3.048, 8.712, 9.992], [5.473, 0.71, 6.529], [6.443, 5.5, 11.79], [7.048, 4.171, 7.934], [7.819, 6.144, 12.203], [9.766, 10.467, 7.645], [9.054, 0.039, 9.993], [5.586, 8.384, 9.819], [4.441, 0.447, 9.862], [3.398, 1.568, 9.381], [4.101, 3.064, 9.492], [10.18, 8.224, 11.314], [3.003, 5.303, 5.101], [2.064, 6.485, 7.264], [9.114, 1.184, 13.909], [6.079, 4.079, 12.5], [3.476, 5.521, 10.061], [2.357, 7.116, 11.885], [3.913, 1.186, 6.373], [8.823, 9.092, 10.764], [6.859, 3.786, 9.477], [4.521, 9.662, 12.022], [1.548, 9.744, 11.612], [9.46, 9.825, 6.155], [6.474, 5.189, 10.154], [7.665, 1.368, 7.986], [1.809, 9.397, 5.896], [8.177, 7.935, 9.636], [6.841, 5.403, 6.878], [6.835, 9.361, 7.905], [8.062, 7.286, 15.032], [0.791, 2.92, 9.895], [6.793, 7.977, 8.76], [0.389, 10.054, 5.371], [3.007, 0.001, 5.664], [4.176, 0.359, 13.164], [3.948, 2.685, 5.655], [3.179, 4.355, 8.986], [1.074, 7.456, 8.099], [0.328, 6.162, 5.334], [9.141, 1.09, 8.661], [9.542, 6.713, 6.212], [2.613, 0.95, 13.14], [3.537, 4.511, 7.427], [1.596, 4.024, 8.973], [5.138, 1.631, 12.795], [1.107, 7.314, 9.667], [3.166, 1.264, 7.819], [1.465, 8.93, 7.459], [0.291, 3.709, 11.188], [3.237, 4.787, 12.725], [2.218, 7.992, 5.134], [0.942, 9.55, 14.199], [6.252, 2.668, 13.354], [8.254, 5.712, 6.098], [1.929, 1.725, 10.094], [6.946, 0.243, 7.035], [1.226, 0.046, 12.976], [8.89, 8.826, 23.23], [1.886, 2.328, 21.661], [7.135, 4.732, 23.656], [7.138, 0.918, 22.141], [8.884, 2.33, 21.658], [3.637, 0.918, 22.144], [1.334, 5.861, 16.131], [8.786, 8.924, 17.57], [1.886, 7.576, 21.644], [0.138, 9.97, 23.662], [7.326, 8.963, 19.596], [7.141, 9.974, 23.662], [8.888, 5.049, 21.842], [5.388, 8.827, 23.234], [5.386, 10.303, 21.852], [0.139, 6.164, 22.124], [4.671, 3.615, 18.983], [5.761, 3.297, 14.784], [3.634, 9.974, 23.667], [0.183, 0.806, 20.072], [8.893, 7.576, 21.642], [1.888, 3.582, 23.242], [5.387, 3.585, 23.238], [7.136, 2.288, 23.614], [-0.518, 4.918, 18.549], [8.886, 3.582, 23.24], [8.889, 10.303, 21.846], [5.21, 7.324, 18.164], [1.907, 10.361, 19.448], [5.615, 5.429, 18.814], [3.639, 2.286, 23.618], [0.284, 3.312, 19.48], [5.335, 8.455, 19.746], [0.138, 0.917, 22.14], [9.114, 2.084, 19.516], [0.096, 6.356, 20.009], [0.138, 7.528, 23.6], [9.172, 8.03, 19.438], [0.138, 4.726, 23.658], [7.39, 7.307, 16.797], [0.529, 6.406, 14.446], [0.569, 8.749, 19.309], [5.388, 5.05, 21.836], [7.14, 7.534, 23.596], [5.383, 2.329, 21.657], [1.89, 5.046, 21.844], [1.962, 7.137, 19.194], [7.138, 6.167, 22.122], [2.689, 4.565, 15.431], [3.639, 4.731, 23.658], [6.863, 6.242, 20.055], [1.887, 8.825, 23.232], [8.815, 6.575, 18.165], [7.219, 10.312, 17.892], [0.133, 2.283, 23.615], [3.606, 6.002, 19.993], [1.969, 7.493, 17.184], [7.204, 1.219, 20.018], [5.39, 7.579, 21.644], [5.273, 10.206, 18.784], [6.427, 9.08, 16.522], [3.251, 8.756, 19.58], [-0.273, 4.754, 16.607], [9.78, 2.182, 14.996], [3.641, 7.533, 23.596], [4.52, 10.133, 14.519], [5.364, 1.732, 19.282], [1.888, 10.301, 21.848], [8.343, 3.759, 18.762], [3.441, 1.241, 20.009], [3.638, 6.165, 22.123], [4.38, 4.832, 14.456], [8.853, 1.116, 17.81], [3.87, 9.162, 16.619], [8.777, 10.233, 14.51], [1.642, 5.244, 18.32], [6.586, 5.392, 17.119], [-0.002, 10.425, 16.44], [6.242, 1.632, 17.528], [2.093, 0.205, 17.611], [4.923, 6.558, 14.864], [0.924, 3.587, 13.594], [7.968, 9.125, 12.096], [9.598, 5.868, 10.526], [-0.087, 1.054, 12.798], [7.811, 3.229, 16.373], [2.47, 3.711, 19.781], [9.637, 8.116, 13.71], [6.191, 8.444, 13.743]]}, "run_times": ["melt and quench of 2 cells with the learned potential PET-MAD, 64 runs (161 atoms): 1,931 to 5,747 s each on 4 vCPUs (AMD EPYC, Intel Xeon).", "r²SCAN relaxation in VASP, 128 runs (161 atoms): 1,063 to 5,224 s each on 16 vCPUs (AMD EPYC, Intel Xeon).", "HSE06 single point in VASP, 4 runs (161 atoms): 1,303 to 2,457 s each on 16 vCPUs (AMD EPYC, Intel Xeon)."]}